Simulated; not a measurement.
{"formula": "CuInO2", "space_group": "P6_3/mmc", "property": "point defect", "of": {"defect": "interstitial O"}, "method": {"name": "r²SCAN supercell at one k-point, searched from several starting structures in PBEsol, corrected for its size, and set against HSE06's band edges", "program": "VASP 6.6.1, with our DFT code for the band edges and the permittivity, and pydefect 0.10.1 for the correction"}, "notes": ["Charges from +2 to −2 were calculated, in a supercell of 72 atoms whose images lie 9.9 Å apart. There, at one mean-value k-point, away from Γ, VASP relaxed 17 defect structures with PBEsol, and then, with r²SCAN, the best at each charge that the defect held. A relaxation stops, often at its first step in the second functional, once it is predicted to gain under 4 meV more in the first or 8 meV in the second, and that gain is counted. One that runs out of steps may have up to 50 meV left. The size correction (after Kumagai and Oba) uses a static permittivity of 6.7 to 9.0 by axis.", "O₂ is taken as no richer than at 1000 K and 1 bar, and all else is at 0 K.", "The remaining notes are on the crystal's structure and ground state.", "r²SCAN binds monovalent Cu in oxides too weakly against divalent Cu and the metal, by about 0.1 eV for each Cu atom in our test against measurement. So it makes Cu₂O unstable against CuO and Cu, though the real one is stable.", "r²SCAN puts Cu's and Ag's filled d levels too high, so such a compound's gap is typically 0.8 to 1.5 eV too narrow, and can close."], "caution": "Some of these results are doubtful; see the notes after them.", "structure": {"cell": {"a": 3.307, "c": 11.545}, "sites": [["Cu", "2c", "1/3", "2/3", 0.25], ["In", "2a", 0, 0, 0], ["O", "4f", "1/3", "2/3", 0.0916]], "relaxed_in": "r²SCAN", "starting_structure": "a calculated one from the Open Quantum Materials Database"}, "values": {"host_band_gap_eV": 1.68, "stable_charges": [1, 0], "transition_levels": [{"charges": "+1/0", "above_valence_band_eV": 0.59, "below_conduction_band_eV": 1.09}], "formation_energy_with_fermi_level_at_valence_band_top_eV": {"+1": 0.24, "0": 0.83, "-1": 2.72}, "formation_energy_with_fermi_level_in_mid_gap_eV": 0.83, "growth_for_these_energies": {"favours_the_defect": "most", "chemical_potentials_from_elements_at_0_K_eV": {"O": -1.54}, "in_equilibrium_with": ["the phases into which the crystal would decompose, in its place", "elemental Cu", "solid CuO from the Materials Project"]}, "unpaired_electrons": {"+1": 1, "0": 2}, "capture_of_a_carrier": {"charge_before": 1, "captures": "electron", "zero_phonon_line_eV": 1.09, "relaxation_energy_eV": 0.2, "mean_phonon_energy_meV": null, "huang_rhys_factor": null, "classical_barrier_to_nonradiative_capture_eV": null, "emission_peak_if_radiative_eV": 0.89, "emission_width_at_300_K_eV": 0.24}}, "ground_state": {"method": "r²SCAN", "program": "our DFT code", "energy_above_hull_meV_per_atom": 21, "magnetic_order": "none"}, "notes_on_the_results": {"notes": ["Aligned by the mean electrostatic potential, HSE06's valence-band top lies 0.79 eV below r²SCAN's, and its conduction-band bottom 0.20 eV above r²SCAN's, whose gap is 0.69 eV with the supercell's settings. Unless it is said below, a deep level stays put while those edges move, so its depth changes by that edge's shift.", "No negative state was found to be stable in the gap (though the crossing (0/−1) lies only 0.21 eV inside the conduction band).", "At a charge of 0, with two unpaired electrons and 81% of the atoms' spin on one O and three Cu, it has 3 Cu at 1.95 Å and 1 In at 2.43 Å. At a charge of +1, with one unpaired electron and 68% of the atoms' spin on three Cu, it has 3 Cu at 1.91 to 1.94 Å.", "These energies put the crystal 21 meV per atom above its competing phases of other formulas, which is within the functional's error, so it is taken as level with them, which narrows the chemical potentials' range or fixes them. From its element at 0 K, whatever else that would form, it costs 1.54 eV less.", "At a charge of +1 the defect can capture an electron from the conduction-band bottom, which frees 1.09 eV. The atoms then move, by 1.1 amu^½ Å in mass-weighted distance, and give 0.20 eV to phonons, so the emission peaks at 0.89 eV. Of that relaxation, 0.12 eV is the correction for the cell's size, mostly for the ions' polarisation beyond it. The motion and its forces are only those within the cell. They relax too little within the cell for the phonons' energy to be told from noise, but by a classical estimate the band is 0.24 eV wide at half its height at 300 K. As it came, that energy is 64 meV, for a Huang–Rhys factor of 3.1, which is only for information. The two states' parabolas cross 1.00 eV up, which is the classical barrier to capture without light. Any error in HSE06's gap passes into these energies. With so little relaxation the barrier can't be told from noise either. In our tests in GaN, this method's emission peaks were 0.15 to 0.9 eV too low.", "These numbers aren't settled, and are only for information. With the Fermi level at the valence-band top, the formation energy came out at 1.78 eV at a charge of +2.", "With the Fermi level at the valence-band top, the formation energy is 5.30 eV at a charge of −2. By these runs that charge is never stable, and in a larger cell the defect may not keep it.", "The level (+1/0) lies inside r²SCAN's own valence band, and would leave the gap if it moved with that edge to HSE06's. Each charge's spin was chosen at a k-point that splits degenerate levels, and in PBEsol unless another came close there, so a higher one may be the true one. Only its likeliest places were calculated, so a lower one may have been missed. Only the nearest neighbours are listed, so longer bonds may be left out."], "on_the_method": {"known_error": "This sort of defect wasn't checked systematically, but donors' levels deeper than 0.1 eV were 0.4 eV from measured ones on average, and anion vacancies' 0.6 eV; formation energies were 0.5 eV off for Schottky and Frenkel pairs, nearly all in halides, and a like calculation of neutral oxygen vacancies was 0.8 eV off."}}, "run_times": {"this_property": ["Our DFT code, r²SCAN single point (8 atoms, 98 k-points): 5 s on 4 vCPUs (AMD EPYC).", "Our DFT code, HSE06 single point with band energies (8 atoms, 192 k-points, bands at 2 k-points): 37 s on 16 vCPUs (AMD EPYC).", "Our DFT code, r²SCAN single point with band energies (8 atoms, 243 k-points, bands at 4 k-points): 5 s on 4 vCPUs (AMD EPYC).", "Our DFT code, r²SCAN DFPT Γ-point phonons, permittivity and Born charges with their ground state (8 atoms, 300 k-points, further k-points of its own for the field's response): 36 s on 16 vCPUs (AMD EPYC).", "pydefect, finite-size charge corrections, 15 runs: 2 to 3 s each on 4 vCPUs, summing to 32 s.", "Its runs, timed or not, include those on the perfect crystal, and any on an element, but not those behind its hull of competing phases."]}}